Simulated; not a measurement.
{"formula": "Sr3Pd4Si2", "space_group": "C2/m", "property": "relaxed structure and formation energy", "method": {"name": "r²SCAN", "program": "dft", "known_error": "On alloys and other crystals with few anions or none in our tests, it missed measured formation enthalpies by 0.05 eV per atom and volumes by 1.5% on average. Its competing phases and elements may have used any of our builds. Put on one zero, their energies agreed within 0.13 meV per atom in nine of ten, but about one magnetic run in fifty ended in another state."}, "notes": ["A learned potential took the relaxation's first steps, and DFT finished it. No distortion of lower symmetry was looked for, except any that an order of spins or orbitals brings, so the crystal may be unstable against one.", "The hull is built from a list of measured and predicted phases of these elements, in the same method. Most of those were relaxed by a learned potential and then loosely by DFT, which in a few left the potential's cell as it was.", "In our tests the cohesive energies of 22 transition metals missed by 0.4 eV per atom on average, and a compound carries its elements' errors in proportion.", "The states at the Fermi level are averaged over about 0.1 eV.", "A label such as Sr1 counts that element's sites, in the structure's order.", "The formation energy is relative to fcc Sr (ferromagnetic in r²SCAN, unlike the real metal; the moments lower that metal by about 8 meV per Sr atom), fcc Pd (ferromagnetic in r²SCAN, unlike the real metal; the moments lower that metal by about 10 meV per Pd atom) and diamond Si.", "Our list of phases has no other structure of this formula, so none was compared."], "values": {"formation_energy_eV_per_atom": -0.731, "energy_above_hull_meV_per_atom": 34, "cohesive_energy_eV_per_atom": 4.19, "band_gap_eV": 0.0, "states_at_fermi_level_per_eV_per_atom": 0.49, "unenhanced_sommerfeld_coefficient_mJ_per_K2_per_mol_of_atoms": 1.15, "density_g_per_cm3": 5.95, "volume_Å3_per_atom": 23.08, "magnetic_order": "none", "dimensions_of_bonding": 3, "is_polar": false, "nearest_neighbours_Å": {"Pd–Si": 2.39, "Sr–Pd": 3.08}, "neighbours": {"Sr1": "8 Pd (4 at 3.21, 2 at 3.56 and 2 at 3.62 Å) and 4 Si at 3.47 Å", "Sr2": "8 Pd at 3.08 to 3.75 Å, 4 Si (1 at 3.23, 2 at 3.34 and 1 at 3.65 Å) and 1 Sr at 3.56 Å", "Pd1": "3 Si (2 at 2.41 and 1 at 2.45 Å), 2 Pd at 2.87 Å and 6 Sr at 3.08 to 3.75 Å", "Pd2": "1 Si at 2.39 Å, 2 Pd at 2.79 Å and 6 Sr at 3.09 to 3.56 Å", "Si": "4 Pd (1 at 2.39, 2 at 2.41 and 1 at 2.45 Å) and 5 Sr (1 at 3.23, 2 at 3.34 and 2 at 3.47 Å) [1 more Sr at 3.65 Å]"}, "shortest_distances_of_other_pairs_Å": {"Si–Si": 3.92}, "lowest_mixture_of_other_formulas": [{"formula": "Sr2Pd2Si", "space_group": "Fdd2", "share_of_atoms": 0.556, "formation_energy_eV_per_atom": -0.747, "structure_is_by_analogy": true}, {"formula": "SrPd2Si", "space_group": "Cmcm", "share_of_atoms": 0.444, "formation_energy_eV_per_atom": -0.787, "structure_is_by_analogy": true}], "energy_above_that_mixture_meV_per_atom": 34}, "structure": {"cell": {"a": 11.571, "b": 4.318, "c": 8.921, "beta": 111.26}, "sites": [["Sr", "2a", 0, 0, 0], ["Sr", "4i", 0.3818, 0, 0.3054], ["Pd", "4i", 0.166, 0, 0.4302], ["Pd", "4i", 0.2805, 0, 0.9222], ["Si", "4i", 0.3378, 0, 0.6907]], "relaxed_in": "r²SCAN", "before_relaxation": {"source": "a calculated one from the Alexandria database", "space_group": "C2/m", "cell": {"a": 11.609, "b": 4.3, "c": 9.102, "beta": 111.62}, "sites": [["Sr", "2a", 0, 0, 0], ["Sr", "4i", 0.3827, 0, 0.3043], ["Pd", "4i", 0.1632, 0, 0.4305], ["Pd", "4i", 0.2808, 0, 0.9214], ["Si", "4i", 0.3373, 0, 0.6927]]}}, "notes_on_the_results": {"notes": ["The relaxed crystal is itself among the listed phases, one from Alexandria.", "No lower state came from starting with parallel spins."]}, "run_times": {"relaxation_and_ground_state": ["The learned potential PET-MAD, first guess at the structure, which DFT may not use (9 atoms): 10 s on 4 vCPUs (AMD EPYC).", "r²SCAN single point, 2 runs (9 atoms): 8 s (180 k-points, light settings) and 13 s (60 k-points, spin-polarised) on 4 vCPUs (AMD EPYC).", "r²SCAN single point, 3 runs (9 atoms): from 6 s (180 k-points, spin-polarised, light settings) to 11 s (480 k-points) on 16 vCPUs (AMD EPYC), summing to 24 s.", "r²SCAN relaxation (9 atoms, 240 k-points, 5 steps): 18 s on 16 vCPUs (AMD EPYC).", "r²SCAN single point with band energies (9 atoms, 240 k-points, bands at 282 k-points): 16 s on 16 vCPUs (AMD EPYC).", "Together these used 18 vCPU-minutes."]}}